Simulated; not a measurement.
{"formula": "Li2PdPtH6", "space_group": "R-3", "property": "optical response and colour of a metal", "method": {"name": "r²SCAN", "program": "dft", "known_error": "In our tests on 21 metals, its reflectance near 633 nm missed the measured one by 4 percentage points in the median, but by 19 to 28 in copper, TiN and AuAl₂, and in an earlier test by 38 in VN."}, "notes": ["The spectrum is that of independent particles, without local fields or spin–orbit coupling. The free electrons' damping isn't calculated, but taken as 0.1 eV. The transitions between bands are smeared by 0.1 eV, and their lifetimes, which would smooth peaks and dips, are left out.", "A reflectance is a flat surface's at normal incidence, and the colour is that of its mirror reflection in daylight. They and ε are means over polarisations. The film is free-standing and has that mean ε, and the sunlight is AM1.5G. The sphere is far smaller than the wavelength, and a value for a range is a mean over photon energy. The dip is the lowest clear local minimum from 390 to 750 nm, and its place is only rough.", "The lowest plasmon is taken as the first energy at which ε₁ rises through zero with an ε₂ under 2, or under 5 if that zero is sharp. The strongest peak of energy loss can lie far higher."], "structure": {"cell": {"a": 4.949, "c": 12.13}, "sites": [["Li", "6c", 0, 0, 0.25], ["Pd", "3a", 0, 0, 0], ["Pt", "3b", 0, 0, 0.5], ["H", "18f", 0.0089, 0.4829, 0.2479]], "relaxed_in": "r²SCAN", "starting_structure": "a calculated one from the Open Quantum Materials Database"}, "values": {"unscreened_plasma_energy_of_free_electrons_eV": 5.3, "polarisation_of_plasmon_and_onset": "none, as they are those of the mean ε", "lowest_plasmon_eV": 4.08, "interband_onset_eV": null, "width_of_clear_window_above_plasmon_eV": 0.0, "reflectance_percent": {"450 nm": 67, "550 nm": 52, "633 nm": 42, "650 nm": 44}, "permittivity_at_633_nm": {"ε1": 0.18, "ε2": 10}, "dip_in_reflectance": {"wavelength_nm": 610, "reflectance_percent": 41}, "interband_ε2": {"0.5 eV": 5.6, "0.75 eV": 4.1, "1 eV": 41, "1.25 eV": 20, "1.5 eV": 11, "2 eV": 10, "3 eV": 5.1, "5 eV": 3.6}, "colour_CIELAB": {"L*": 77, "a*": -8, "b*": -15, "C*": 16}, "sunlight_absorbed_by_an_opaque_piece_percent": 37, "daylight_through_a_10_nm_film_percent": 27, "width_of_hyperbolic_range_eV": 0.0, "absorption_of_a_small_sphere_in_water_um2_per_um3": {"400 to 700 nm": 22, "700 to 1350 nm": 7.9}, "mean_interband_ε2_from_800_to_2500_nm": 17}, "ground_state": {"method": "r²SCAN", "program": "dft", "energy_above_hull_meV_per_atom": 25, "magnetic_order": "none"}, "notes_on_the_results": {"notes": ["The mean ε₁ first rises through zero at 0.85 eV, but with an ε₂ of 16 that is too damped to count as a plasmon. The lowest zero that is sharp, or has little loss, is the plasmon at 4.08 eV.", "Up to 8 eV, the mean ε₂ of the transitions between bands has local peaks of 42 at 1.1 eV, 22 at 2.3 eV and 3.9 at 4.8 eV. It is already over 1 at 0.3 eV, the lowest energy that is looked at, so no onset is given. It is over 1 at the plasmon, so no clear window, in which it would stay under 1, opens there.", "Between 0.5 and 5 eV, a small sphere of it in water absorbs with its most prominent peak at 3.64 eV, where its cross-section for each volume is 151 μm² per μm³ and ε is −2.7 + 2.3i. The sphere's plasmon needs ε₁ near −3.5 and a small ε₂.", "The remaining notes are on the crystal's structure and ground state.", "The crystal's relaxation began in space group R3 with 10 atoms in the primitive cell, and ended within 0.03 Å of the higher symmetry of space group R-3."]}, "run_times": {"this_property": ["r²SCAN single point with independent-particle optics (10 atoms, 9×9×9 k-mesh, 66 bands, k·p interpolation between the k-points): 68 s on 4 vCPUs (Intel Xeon)."]}}